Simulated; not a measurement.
{"material": "amorphous Hf₀.₉Al₀.₁O₁.₁₉N₀.₅₁ on 4H-SiC", "family": "amorphous insulators on GaN and silicon carbide", "design": {"channel": "4H-SiC", "host": "Hf", "guest": "Al", "share": 0.1, "nitrogen": 0.3}, "what": "one periodic stack of amorphous Hf₀.₉Al₀.₁O₁.₁₉N₀.₅₁ and 4H-SiC(0001), with two interfaces", "formula": "Al4Hf33C120H24N22O51Si120", "method": "Quenched from the melt with the learned potential PET-MAD, and partly relaxed in r²SCAN with the channel's inner planes held. The barriers use this stack's line-up, HSE06 edges for the channel, and dielectric-dependent PBE0 edges for the vibrating glass. The channel is two mirrored halves, whose backs are capped with hydrogen and face each other across a gap.", "check_against_measurements": {"summary": "Barriers for holes were compared with 18 photoemission values from three groups, mostly of simple oxides on GaN. A change of insulator within one group's values was 0.63 eV off, against 1.03 eV for predicting no change, but among the metal oxides alone it was hardly better than predicting no change. Barriers for electrons failed the same check (1.6 eV off, no better than no change), and oxynitrides, the interface's own dipole and the other properties are unchecked.", "properties": {"barrier for holes": {"bar": "missed, with an error in a change of 0.63 eV, where 0.5 was allowed and predicting no change gives 1.03", "least_change_taken_as_resolved": "0.65 eV"}}, "failed": {"barrier for electrons": "an error in a change of 1.63 eV, against a bar of 0.50 and 1.60 for predicting no change"}}, "known_limit": "Against 12 measured cases on GaN and SiC, ten of this method's conduction edges were within about 0.8 eV, as often high as low. MgO's was about 3 eV too low, and that of an oxide of Al and Ti 1.5 eV too high. So a change in the barrier for electrons between insulators was no better than predicting none.", "caveats": ["By our own rule, a cell is partly crystallised if its cations' strongest Bragg peak is over half a perfect crystal's. Glassy ones have 0.15 to 0.4 of it, and some lie between.", "The hybrid's gaps of these glasses can miss those of real films by about 2 eV either way. Silica's is 9.9 eV against a measured 8.9 (Afanas'ev and Stesmans, 2000), and MgO's barriers on GaN are 2.3 eV for holes and 0.1 for electrons, against a measured 1.2 and 2.8 (Supardan and colleagues, 2019)."], "against_photoemission": "This very pair wasn't compared. In the check's HfO₂ on 4H-SiC, the insulator's conduction edge over the channel's valence edge is 0.23 eV above one group's measured value, and the barrier for holes is 0.57 eV above one group's measured value. Nitrogen moves the valence edge, and this design may miss by another amount.", "quench_ps": 13.8, "partly_crystallised": false, "strongest_bragg_peak_of_the_cations": 0.281, "barriers_ev": {"electrons": 0.333, "holes": 0.91}, "r2scan_gap_at_one_k_point_ev": 1.676, "largest_force_left_ev_angstrom": 0.108, "structure_from_learned_potential": {"lattice_angstrom": [[9.228, 5.328, 0.0], [-9.228, 5.328, 0.0], [0.0, 0.0, 43.843]], "sites_fractional": [["Si", 0.9958, 0.501, 0.6245], ["Si", 0.1632, 0.8318, 0.6254], ["Si", 0.9919, 0.9946, 0.6246], ["Si", 0.1626, 0.3293, 0.6248], ["Si", 0.327, 0.6657, 0.6262], ["Si", 0.3259, 0.1634, 0.6263], ["Si", 0.4926, 0.4948, 0.626], ["Si", 0.6634, 0.8332, 0.6256], ["Si", 0.4952, 0.9995, 0.6263], ["Si", 0.6626, 0.3285, 0.6245], ["Si", 0.8302, 0.6642, 0.6239], ["Si", 0.8262, 0.1646, 0.6271], ["C", 0.1625, 0.6661, 0.6106], ["C", 0.3284, 0.9984, 0.6115], ["C", 0.1605, 0.1629, 0.6109], ["C", 0.3285, 0.4983, 0.6112], ["C", 0.4958, 0.8318, 0.6117], ["C", 0.4954, 0.3299, 0.6114], ["C", 0.6622, 0.6644, 0.6116], ["C", 0.8281, 0.9999, 0.6111], ["C", 0.6625, 0.1639, 0.6107], ["C", 0.8284, 0.4969, 0.6104], ["C", 0.997, 0.8304, 0.6106], ["C", 0.9955, 0.3318, 0.6122], ["Si", 0.1663, 0.6668, 0.5676], ["Si", 0.3325, 0.9998, 0.5681], ["Si", 0.1658, 0.1661, 0.5678], ["Si", 0.3327, 0.4999, 0.5679], ["Si", 0.4994, 0.8332, 0.5682], ["Si", 0.499, 0.3325, 0.568], ["Si", 0.6656, 0.6663, 0.5679], ["Si", 0.8321, 0.0003, 0.5679], ["Si", 0.6659, 0.1659, 0.5678], ["Si", 0.8325, 0.4994, 0.5673], ["Si", 0.9998, 0.8329, 0.5675], ["Si", 0.9991, 0.3328, 0.5681], ["C", 0.1667, 0.5, 0.5534], ["C", 0.3333, 0.8333, 0.5534], ["C", 0.1667, 1.0, 0.5534], ["C", 0.3333, 0.3333, 0.5534], ["C", 0.5, 0.6667, 0.5534], ["C", 0.5, 0.1667, 0.5534], ["C", 0.6667, 0.5, 0.5534], ["C", 0.8333, 0.8333, 0.5534], ["C", 0.6667, 1.0, 0.5534], ["C", 0.8333, 0.3333, 0.5534], ["C", 0.0, 0.6667, 0.5534], ["C", 0.0, 0.1667, 0.5534], ["Si", 0.1667, 0.5, 0.5102], ["Si", 0.3333, 0.8333, 0.5102], ["Si", 0.1667, 1.0, 0.5102], ["Si", 0.3333, 0.3333, 0.5102], ["Si", 0.5, 0.6667, 0.5102], ["Si", 0.5, 0.1667, 0.5102], ["Si", 0.6667, 0.5, 0.5102], ["Si", 0.8333, 0.8333, 0.5102], ["Si", 0.6667, 1.0, 0.5102], ["Si", 0.8333, 0.3333, 0.5102], ["Si", 0.0, 0.6667, 0.5102], ["Si", 0.0, 0.1667, 0.5102], ["C", 0.1667, 0.6667, 0.4958], ["C", 0.3333, 0.0, 0.4958], ["C", 0.1667, 0.1667, 0.4958], ["C", 0.3333, 0.5, 0.4958], ["C", 0.5, 0.8333, 0.4958], ["C", 0.5, 0.3333, 0.4958], ["C", 0.6667, 0.6667, 0.4958], ["C", 0.8333, 0.0, 0.4958], ["C", 0.6667, 0.1667, 0.4958], ["C", 0.8333, 0.5, 0.4958], ["C", 0.0, 0.8333, 0.4958], ["C", 0.0, 0.3333, 0.4958], ["Si", 0.1667, 0.6667, 0.4528], ["Si", 0.3333, 0.0, 0.4528], ["Si", 0.1667, 0.1667, 0.4528], ["Si", 0.3333, 0.5, 0.4528], ["Si", 0.5, 0.8333, 0.4528], ["Si", 0.5, 0.3333, 0.4528], ["Si", 0.6667, 0.6667, 0.4528], ["Si", 0.8333, 0.0, 0.4528], ["Si", 0.6667, 0.1667, 0.4528], ["Si", 0.8333, 0.5, 0.4528], ["Si", 0.0, 0.8333, 0.4528], ["Si", 0.0, 0.3333, 0.4528], ["C", 1.0, 0.5, 0.4385], ["C", 0.1667, 0.8333, 0.4385], ["C", 0.0, 0.0, 0.4385], ["C", 0.1667, 0.3333, 0.4385], ["C", 0.3333, 0.6667, 0.4385], ["C", 0.3333, 0.1667, 0.4385], ["C", 0.5, 0.5, 0.4385], ["C", 0.6667, 0.8333, 0.4385], ["C", 0.5, 1.0, 0.4385], ["C", 0.6667, 0.3333, 0.4385], ["C", 0.8333, 0.6667, 0.4385], ["C", 0.8333, 0.1667, 0.4385], ["Si", 1.0, 0.5, 0.3953], ["Si", 0.1667, 0.8333, 0.3953], ["Si", 0.0, 0.0, 0.3953], ["Si", 0.1667, 0.3333, 0.3953], ["Si", 0.3333, 0.6667, 0.3953], ["Si", 0.3333, 0.1667, 0.3953], ["Si", 0.5, 0.5, 0.3953], ["Si", 0.6667, 0.8333, 0.3953], ["Si", 0.5, 1.0, 0.3953], ["Si", 0.6667, 0.3333, 0.3953], ["Si", 0.8333, 0.6667, 0.3953], ["Si", 0.8333, 0.1667, 0.3953], ["C", 0.1667, 0.6667, 0.381], ["C", 0.3333, 0.0, 0.381], ["C", 0.1667, 0.1667, 0.381], ["C", 0.3333, 0.5, 0.381], ["C", 0.5, 0.8333, 0.381], ["C", 0.5, 0.3333, 0.381], ["C", 0.6667, 0.6667, 0.381], ["C", 0.8333, 0.0, 0.381], ["C", 0.6667, 0.1667, 0.381], ["C", 0.8333, 0.5, 0.381], ["C", 0.0, 0.8333, 0.381], ["C", 0.0, 0.3333, 0.381], ["H", 0.1667, 0.6667, 0.3565], ["H", 0.3333, 0.0, 0.3565], ["H", 0.1667, 0.1667, 0.3565], ["H", 0.3333, 0.5, 0.3565], ["H", 0.5, 0.8333, 0.3565], ["H", 0.5, 0.3333, 0.3565], ["H", 0.6667, 0.6667, 0.3565], ["H", 0.8333, 0.0, 0.3565], ["H", 0.6667, 0.1667, 0.3565], ["H", 0.8333, 0.5, 0.3565], ["H", 0.0, 0.8333, 0.3565], ["H", 0.0, 0.3333, 0.3565], ["Si", 0.9979, 0.5039, 0.998], ["Si", 0.1695, 0.8451, 0.9982], ["Si", 0.003, 0.0076, 0.998], ["Si", 0.1699, 0.3405, 0.0018], ["Si", 0.3354, 0.6726, 0.0078], ["Si", 0.3354, 0.1727, 0.0014], ["Si", 0.5048, 0.5087, 0.0], ["Si", 0.6717, 0.84, 0.9994], ["Si", 0.5082, 0.0122, 0.9998], ["Si", 0.6708, 0.3399, 0.9994], ["Si", 0.8356, 0.6733, 0.9963], ["Si", 0.8397, 0.1745, 0.9985], ["C", 0.1673, 0.6735, 0.0122], ["C", 0.3375, 0.0053, 0.014], ["C", 0.1687, 0.1718, 0.0147], ["C", 0.3371, 0.5066, 0.0153], ["C", 0.5035, 0.8408, 0.0134], ["C", 0.5028, 0.3396, 0.0141], ["C", 0.6714, 0.6736, 0.0138], ["C", 0.8362, 0.006, 0.0136], ["C", 0.6724, 0.1737, 0.0142], ["C", 0.8353, 0.5076, 0.0134], ["C", 0.0017, 0.8388, 0.0127], ["C", 0.0031, 0.3413, 0.0142], ["Si", 0.1655, 0.6676, 0.0576], ["Si", 0.3338, 0.0011, 0.0573], ["Si", 0.1662, 0.1667, 0.0575], ["Si", 0.334, 0.5004, 0.0586], ["Si", 0.5015, 0.8353, 0.058], ["Si", 0.501, 0.3345, 0.0573], ["Si", 0.6688, 0.668, 0.0569], ["Si", 0.8343, 0.001, 0.0568], ["Si", 0.668, 0.1683, 0.0572], ["Si", 0.8333, 0.5014, 0.0567], ["Si", 0.9997, 0.8341, 0.0564], ["Si", 0.9994, 0.3342, 0.0572], ["C", 0.1667, 0.5, 0.0717], ["C", 0.3333, 0.8333, 0.0717], ["C", 0.1667, 1.0, 0.0717], ["C", 0.3333, 0.3333, 0.0717], ["C", 0.5, 0.6667, 0.0717], ["C", 0.5, 0.1667, 0.0717], ["C", 0.6667, 0.5, 0.0717], ["C", 0.8333, 0.8333, 0.0717], ["C", 0.6667, 1.0, 0.0717], ["C", 0.8333, 0.3333, 0.0717], ["C", 0.0, 0.6667, 0.0717], ["C", 0.0, 0.1667, 0.0717], ["Si", 0.1667, 0.5, 0.1149], ["Si", 0.3333, 0.8333, 0.1149], ["Si", 0.1667, 1.0, 0.1149], ["Si", 0.3333, 0.3333, 0.1149], ["Si", 0.5, 0.6667, 0.1149], ["Si", 0.5, 0.1667, 0.1149], ["Si", 0.6667, 0.5, 0.1149], ["Si", 0.8333, 0.8333, 0.1149], ["Si", 0.6667, 1.0, 0.1149], ["Si", 0.8333, 0.3333, 0.1149], ["Si", 0.0, 0.6667, 0.1149], ["Si", 0.0, 0.1667, 0.1149], ["C", 0.1667, 0.6667, 0.1292], ["C", 0.3333, 0.0, 0.1292], ["C", 0.1667, 0.1667, 0.1292], ["C", 0.3333, 0.5, 0.1292], ["C", 0.5, 0.8333, 0.1292], ["C", 0.5, 0.3333, 0.1292], ["C", 0.6667, 0.6667, 0.1292], ["C", 0.8333, 0.0, 0.1292], ["C", 0.6667, 0.1667, 0.1292], ["C", 0.8333, 0.5, 0.1292], ["C", 0.0, 0.8333, 0.1292], ["C", 0.0, 0.3333, 0.1292], ["Si", 0.1667, 0.6667, 0.1723], ["Si", 0.3333, 0.0, 0.1723], ["Si", 0.1667, 0.1667, 0.1723], ["Si", 0.3333, 0.5, 0.1723], ["Si", 0.5, 0.8333, 0.1723], ["Si", 0.5, 0.3333, 0.1723], ["Si", 0.6667, 0.6667, 0.1723], ["Si", 0.8333, 0.0, 0.1723], ["Si", 0.6667, 0.1667, 0.1723], ["Si", 0.8333, 0.5, 0.1723], ["Si", 0.0, 0.8333, 0.1723], ["Si", 0.0, 0.3333, 0.1723], ["C", 1.0, 0.5, 0.1865], ["C", 0.1667, 0.8333, 0.1865], ["C", 0.0, 0.0, 0.1865], ["C", 0.1667, 0.3333, 0.1865], ["C", 0.3333, 0.6667, 0.1865], ["C", 0.3333, 0.1667, 0.1865], ["C", 0.5, 0.5, 0.1865], ["C", 0.6667, 0.8333, 0.1865], ["C", 0.5, 1.0, 0.1865], ["C", 0.6667, 0.3333, 0.1865], ["C", 0.8333, 0.6667, 0.1865], ["C", 0.8333, 0.1667, 0.1865], ["Si", 1.0, 0.5, 0.2297], ["Si", 0.1667, 0.8333, 0.2297], ["Si", 0.0, 0.0, 0.2297], ["Si", 0.1667, 0.3333, 0.2297], ["Si", 0.3333, 0.6667, 0.2297], ["Si", 0.3333, 0.1667, 0.2297], ["Si", 0.5, 0.5, 0.2297], ["Si", 0.6667, 0.8333, 0.2297], ["Si", 0.5, 1.0, 0.2297], ["Si", 0.6667, 0.3333, 0.2297], ["Si", 0.8333, 0.6667, 0.2297], ["Si", 0.8333, 0.1667, 0.2297], ["C", 0.1667, 0.6667, 0.2441], ["C", 0.3333, 0.0, 0.2441], ["C", 0.1667, 0.1667, 0.2441], ["C", 0.3333, 0.5, 0.2441], ["C", 0.5, 0.8333, 0.2441], ["C", 0.5, 0.3333, 0.2441], ["C", 0.6667, 0.6667, 0.2441], ["C", 0.8333, 0.0, 0.2441], ["C", 0.6667, 0.1667, 0.2441], ["C", 0.8333, 0.5, 0.2441], ["C", 0.0, 0.8333, 0.2441], ["C", 0.0, 0.3333, 0.2441], ["H", 0.1667, 0.6667, 0.2685], ["H", 0.3333, 0.0, 0.2685], ["H", 0.1667, 0.1667, 0.2685], ["H", 0.3333, 0.5, 0.2685], ["H", 0.5, 0.8333, 0.2685], ["H", 0.5, 0.3333, 0.2685], ["H", 0.6667, 0.6667, 0.2685], ["H", 0.8333, 0.0, 0.2685], ["H", 0.6667, 0.1667, 0.2685], ["H", 0.8333, 0.5, 0.2685], ["H", 0.0, 0.8333, 0.2685], ["H", 0.0, 0.3333, 0.2685], ["O", 0.6159, 0.1384, 0.7234], ["O", 0.199, 0.9883, 0.9031], ["N", 0.3125, 0.4934, 0.7159], ["Hf", 0.9947, 0.6793, 0.6948], ["O", 0.5226, 0.024, 0.8421], ["O", 0.8344, 0.6537, 0.6619], ["N", 0.3036, 0.9798, 0.7309], ["N", 0.0095, 0.0199, 0.959], ["N", 0.6703, 0.6705, 0.7131], ["O", 0.6243, 0.4691, 0.7735], ["Hf", 0.7775, 0.6533, 0.7508], ["Hf", 0.5894, 0.9626, 0.752], ["O", 0.0393, 0.0972, 0.7133], ["O", 0.311, 0.1681, 0.6632], ["Hf", 0.6868, 0.7057, 0.8635], ["O", 0.9867, 0.1185, 0.8329], ["Al", 0.9511, 0.1668, 0.7354], ["Hf", 0.9595, 0.4812, 0.7527], ["O", 0.6715, 0.3249, 0.6629], ["O", 0.7026, 0.9021, 0.8508], ["O", 0.9422, 0.6336, 0.7785], ["O", 0.0062, 0.6095, 0.849], ["Hf", 0.6854, 0.1636, 0.8126], ["N", 0.1594, 0.4293, 0.844], ["Hf", 0.3113, 0.3011, 0.6953], ["Hf", 0.5252, 0.4138, 0.8115], ["N", 0.1941, 0.8938, 0.839], ["O", 0.8101, 0.7908, 0.9006], ["N", 0.3321, 0.7246, 0.8533], ["Hf", 0.3602, 0.014, 0.934], ["O", 0.9929, 0.5145, 0.9612], ["N", 0.5197, 0.6902, 0.8933], ["Hf", 0.0303, 0.3121, 0.8076], ["O", 0.159, 0.5605, 0.8985], ["O", 0.3395, 0.1697, 0.9633], ["Hf", 0.6623, 0.491, 0.6894], ["O", 0.8576, 0.3233, 0.7866], ["O", 0.8726, 0.8109, 0.8342], ["N", 0.9624, 0.8201, 0.721], ["Hf", 0.0385, 0.2062, 0.9372], ["O", 0.1652, 0.329, 0.6632], ["Al", 0.2121, 0.1502, 0.8848], ["O", 0.6668, 0.8293, 0.6637], ["Hf", 0.6421, 0.6817, 0.9343], ["O", 0.3806, 0.2153, 0.7924], ["Hf", 0.9959, 0.8732, 0.927], ["Hf", 0.3006, 0.6342, 0.7464], ["Hf", 0.1262, 0.9997, 0.7426], ["O", 0.1609, 0.8245, 0.6639], ["N", 0.3161, 0.6653, 0.6655], ["Hf", 0.4918, 0.6643, 0.6902], ["O", 0.6602, 0.8344, 0.9623], ["N", 0.855, 0.1882, 0.9597], ["Al", 0.6569, 0.1616, 0.6825], ["O", 0.5943, 0.4928, 0.905], ["O", 0.4615, 0.5554, 0.8283], ["Hf", 0.7165, 0.2101, 0.9314], ["O", 0.9563, 0.2631, 0.9003], ["O", 0.0029, 0.1588, 0.7737], ["O", 0.7234, 0.0186, 0.7914], ["N", 0.8361, 0.6789, 0.9556], ["N", 0.5042, 0.2031, 0.9116], ["Hf", 0.8788, 0.9591, 0.8], ["Hf", 0.8442, 0.8988, 0.6971], ["Hf", 0.4308, 0.3435, 0.9336], ["O", 0.02, 0.704, 0.9095], ["O", 0.9982, 0.5132, 0.6626], ["O", 0.0523, 0.9321, 0.7857], ["O", 0.5963, 0.2814, 0.8315], ["O", 0.6872, 0.053, 0.8985], ["O", 0.1834, 0.3497, 0.965], ["O", 0.9691, 0.97, 0.6608], ["Hf", 0.8691, 0.0875, 0.8716], ["O", 0.5078, 0.3245, 0.7115], ["Al", 0.8981, 0.5589, 0.9347], ["O", 0.8101, 0.1651, 0.6646], ["Hf", 0.6257, 0.3572, 0.8795], ["N", 0.4861, 0.4865, 0.6653], ["O", 0.5211, 0.0274, 0.9619], ["Hf", 0.5182, 0.876, 0.8753], ["N", 0.4652, 0.8081, 0.7203], ["Hf", 0.371, 0.0781, 0.8264], ["O", 0.018, 0.0617, 0.8958], ["O", 0.8524, 0.2529, 0.8448], ["Hf", 0.3414, 0.8702, 0.6935], ["Hf", 0.4549, 0.1816, 0.7464], ["O", 0.6752, 0.3381, 0.9621], ["O", 0.2798, 0.214, 0.7385], ["Hf", 0.9815, 0.4344, 0.8734], ["Hf", 0.1849, 0.7717, 0.8773], ["O", 0.3414, 0.2054, 0.8551], ["O", 0.7781, 0.0074, 0.7288], ["N", 0.8097, 0.4064, 0.9032], ["N", 0.1377, 0.638, 0.7211], ["O", 0.4299, 0.767, 0.7813], ["O", 0.7462, 0.7836, 0.7772], ["N", 0.2664, 0.3226, 0.9057], ["N", 0.4952, 0.0107, 0.6652], ["N", 0.1551, 0.5029, 0.7811], ["Hf", 0.0086, 0.7555, 0.8172], ["Hf", 0.1385, 0.4763, 0.6888], ["O", 0.1779, 0.8666, 0.9607], ["O", 0.6742, 0.5251, 0.847], ["O", 0.3683, 0.873, 0.9051], ["O", 0.5247, 0.0873, 0.7804], ["Hf", 0.3187, 0.6168, 0.8156], ["Hf", 0.3049, 0.5181, 0.8814], ["N", 0.4991, 0.5156, 0.9616], ["O", 0.9822, 0.3357, 0.7231], ["N", 0.8296, 0.5147, 0.7208]]}, "structure_after_r2scan": {"lattice_angstrom": [[9.228, 5.328, 0.0], [-9.228, 5.328, 0.0], [0.0, 0.0, 43.843]], "sites_fractional": [["Si", 0.9965, 0.4989, 0.6245], ["Si", 0.1641, 0.8295, 0.6254], ["Si", 0.9928, 0.9923, 0.6246], ["Si", 0.1633, 0.3269, 0.6246], ["Si", 0.3274, 0.663, 0.6263], ["Si", 0.3265, 0.161, 0.6259], ["Si", 0.4935, 0.4921, 0.626], ["Si", 0.6641, 0.8307, 0.6255], ["Si", 0.4959, 0.9967, 0.626], ["Si", 0.6631, 0.3256, 0.6243], ["Si", 0.8313, 0.6622, 0.6241], ["Si", 0.8269, 0.162, 0.6268], ["C", 0.1631, 0.6641, 0.6105], ["C", 0.329, 0.9962, 0.6114], ["C", 0.1609, 0.1607, 0.6108], ["C", 0.3293, 0.4959, 0.6112], ["C", 0.4966, 0.8294, 0.6116], ["C", 0.4963, 0.3275, 0.6113], ["C", 0.6633, 0.6624, 0.6116], ["C", 0.829, 0.9977, 0.6111], ["C", 0.6633, 0.1617, 0.6104], ["C", 0.829, 0.4949, 0.6105], ["C", 0.9979, 0.8284, 0.6107], ["C", 0.9962, 0.3298, 0.6122], ["Si", 0.1664, 0.6665, 0.5677], ["Si", 0.3325, 0.9993, 0.5681], ["Si", 0.1657, 0.1656, 0.5678], ["Si", 0.3328, 0.4996, 0.568], ["Si", 0.4994, 0.8326, 0.5683], ["Si", 0.4992, 0.3321, 0.568], ["Si", 0.6658, 0.6658, 0.5681], ["Si", 0.8321, 0.9999, 0.568], ["Si", 0.666, 0.1654, 0.5677], ["Si", 0.8326, 0.499, 0.5675], ["Si", 0.0, 0.8324, 0.5676], ["Si", 0.9992, 0.3325, 0.5682], ["C", 0.1667, 0.5, 0.5534], ["C", 0.3333, 0.8333, 0.5534], ["C", 0.1667, 1.0, 0.5534], ["C", 0.3333, 0.3333, 0.5534], ["C", 0.5, 0.6667, 0.5534], ["C", 0.5, 0.1667, 0.5534], ["C", 0.6667, 0.5, 0.5534], ["C", 0.8333, 0.8333, 0.5534], ["C", 0.6667, 1.0, 0.5534], ["C", 0.8333, 0.3333, 0.5534], ["C", 0.0, 0.6667, 0.5534], ["C", 0.0, 0.1667, 0.5534], ["Si", 0.1667, 0.5, 0.5102], ["Si", 0.3333, 0.8333, 0.5102], ["Si", 0.1667, 1.0, 0.5102], ["Si", 0.3333, 0.3333, 0.5102], ["Si", 0.5, 0.6667, 0.5102], ["Si", 0.5, 0.1667, 0.5102], ["Si", 0.6667, 0.5, 0.5102], ["Si", 0.8333, 0.8333, 0.5102], ["Si", 0.6667, 1.0, 0.5102], ["Si", 0.8333, 0.3333, 0.5102], ["Si", 0.0, 0.6667, 0.5102], ["Si", 0.0, 0.1667, 0.5102], ["C", 0.1667, 0.6667, 0.4958], ["C", 0.3333, 0.0, 0.4958], ["C", 0.1667, 0.1667, 0.4958], ["C", 0.3333, 0.5, 0.4958], ["C", 0.5, 0.8333, 0.4958], ["C", 0.5, 0.3333, 0.4958], ["C", 0.6667, 0.6667, 0.4958], ["C", 0.8333, 0.0, 0.4958], ["C", 0.6667, 0.1667, 0.4958], ["C", 0.8333, 0.5, 0.4958], ["C", 0.0, 0.8333, 0.4958], ["C", 0.0, 0.3333, 0.4958], ["Si", 0.1667, 0.6667, 0.4528], ["Si", 0.3333, 0.0, 0.4528], ["Si", 0.1667, 0.1667, 0.4528], ["Si", 0.3333, 0.5, 0.4528], ["Si", 0.5, 0.8333, 0.4528], ["Si", 0.5, 0.3333, 0.4528], ["Si", 0.6667, 0.6667, 0.4528], ["Si", 0.8333, 0.0, 0.4528], ["Si", 0.6667, 0.1667, 0.4528], ["Si", 0.8333, 0.5, 0.4528], ["Si", 0.0, 0.8333, 0.4528], ["Si", 0.0, 0.3333, 0.4528], ["C", 1.0, 0.5, 0.4385], ["C", 0.1667, 0.8333, 0.4385], ["C", 0.0, 0.0, 0.4385], ["C", 0.1667, 0.3333, 0.4385], ["C", 0.3333, 0.6667, 0.4385], ["C", 0.3333, 0.1667, 0.4385], ["C", 0.5, 0.5, 0.4385], ["C", 0.6667, 0.8333, 0.4385], ["C", 0.5, 1.0, 0.4385], ["C", 0.6667, 0.3333, 0.4385], ["C", 0.8333, 0.6667, 0.4385], ["C", 0.8333, 0.1667, 0.4385], ["Si", 1.0, 0.5, 0.3953], ["Si", 0.1667, 0.8333, 0.3953], ["Si", 0.0, 0.0, 0.3953], ["Si", 0.1667, 0.3333, 0.3953], ["Si", 0.3333, 0.6667, 0.3953], ["Si", 0.3333, 0.1667, 0.3953], ["Si", 0.5, 0.5, 0.3953], ["Si", 0.6667, 0.8333, 0.3953], ["Si", 0.5, 1.0, 0.3953], ["Si", 0.6667, 0.3333, 0.3953], ["Si", 0.8333, 0.6667, 0.3953], ["Si", 0.8333, 0.1667, 0.3953], ["C", 0.1667, 0.6667, 0.381], ["C", 0.3333, 0.0, 0.381], ["C", 0.1667, 0.1667, 0.381], ["C", 0.3333, 0.5, 0.381], ["C", 0.5, 0.8333, 0.381], ["C", 0.5, 0.3333, 0.381], ["C", 0.6667, 0.6667, 0.381], ["C", 0.8333, 0.0, 0.381], ["C", 0.6667, 0.1667, 0.381], ["C", 0.8333, 0.5, 0.381], ["C", 0.0, 0.8333, 0.381], ["C", 0.0, 0.3333, 0.381], ["H", 0.1667, 0.6667, 0.3565], ["H", 0.3333, 0.0, 0.3565], ["H", 0.1667, 0.1667, 0.3565], ["H", 0.3333, 0.5, 0.3565], ["H", 0.5, 0.8333, 0.3565], ["H", 0.5, 0.3333, 0.3565], ["H", 0.6667, 0.6667, 0.3565], ["H", 0.8333, 0.0, 0.3565], ["H", 0.6667, 0.1667, 0.3565], ["H", 0.8333, 0.5, 0.3565], ["H", 0.0, 0.8333, 0.3565], ["H", 0.0, 0.3333, 0.3565], ["Si", 0.9988, 0.5012, 0.9983], ["Si", 0.17, 0.8418, 0.9983], ["Si", 0.0033, 0.0041, 0.998], ["Si", 0.1699, 0.3377, 0.0015], ["Si", 0.3355, 0.6697, 0.0074], ["Si", 0.3363, 0.1699, 0.0009], ["Si", 0.505, 0.5053, 0.9995], ["Si", 0.6713, 0.8366, 0.9994], ["Si", 0.5088, 0.0091, 0.9998], ["Si", 0.6716, 0.337, 0.9992], ["Si", 0.8362, 0.6698, 0.9962], ["Si", 0.8406, 0.1714, 0.9987], ["C", 0.1679, 0.6711, 0.0126], ["C", 0.3382, 0.0031, 0.014], ["C", 0.1696, 0.1695, 0.0145], ["C", 0.3375, 0.5041, 0.0151], ["C", 0.5037, 0.8382, 0.0135], ["C", 0.5035, 0.3369, 0.014], ["C", 0.6714, 0.6707, 0.0137], ["C", 0.8363, 0.0027, 0.0136], ["C", 0.6728, 0.1711, 0.0142], ["C", 0.8356, 0.5046, 0.0135], ["C", 0.0022, 0.8359, 0.0128], ["C", 0.0038, 0.3389, 0.0144], ["Si", 0.1658, 0.6671, 0.0576], ["Si", 0.334, 0.0008, 0.0572], ["Si", 0.1663, 0.1662, 0.0573], ["Si", 0.334, 0.5001, 0.0584], ["Si", 0.5012, 0.8346, 0.058], ["Si", 0.5012, 0.3341, 0.0571], ["Si", 0.6688, 0.6673, 0.0568], ["Si", 0.8343, 0.0002, 0.0567], ["Si", 0.668, 0.1678, 0.0571], ["Si", 0.8332, 0.5007, 0.0566], ["Si", 0.9997, 0.8337, 0.0563], ["Si", 0.9995, 0.3337, 0.0571], ["C", 0.1667, 0.5, 0.0717], ["C", 0.3333, 0.8333, 0.0717], ["C", 0.1667, 1.0, 0.0717], ["C", 0.3333, 0.3333, 0.0717], ["C", 0.5, 0.6667, 0.0717], ["C", 0.5, 0.1667, 0.0717], ["C", 0.6667, 0.5, 0.0717], ["C", 0.8333, 0.8333, 0.0717], ["C", 0.6667, 1.0, 0.0717], ["C", 0.8333, 0.3333, 0.0717], ["C", 0.0, 0.6667, 0.0717], ["C", 0.0, 0.1667, 0.0717], ["Si", 0.1667, 0.5, 0.1149], ["Si", 0.3333, 0.8333, 0.1149], ["Si", 0.1667, 1.0, 0.1149], ["Si", 0.3333, 0.3333, 0.1149], ["Si", 0.5, 0.6667, 0.1149], ["Si", 0.5, 0.1667, 0.1149], ["Si", 0.6667, 0.5, 0.1149], ["Si", 0.8333, 0.8333, 0.1149], ["Si", 0.6667, 1.0, 0.1149], ["Si", 0.8333, 0.3333, 0.1149], ["Si", 0.0, 0.6667, 0.1149], ["Si", 0.0, 0.1667, 0.1149], ["C", 0.1667, 0.6667, 0.1292], ["C", 0.3333, 0.0, 0.1292], ["C", 0.1667, 0.1667, 0.1292], ["C", 0.3333, 0.5, 0.1292], ["C", 0.5, 0.8333, 0.1292], ["C", 0.5, 0.3333, 0.1292], ["C", 0.6667, 0.6667, 0.1292], ["C", 0.8333, 0.0, 0.1292], ["C", 0.6667, 0.1667, 0.1292], ["C", 0.8333, 0.5, 0.1292], ["C", 0.0, 0.8333, 0.1292], ["C", 0.0, 0.3333, 0.1292], ["Si", 0.1667, 0.6667, 0.1723], ["Si", 0.3333, 0.0, 0.1723], ["Si", 0.1667, 0.1667, 0.1723], ["Si", 0.3333, 0.5, 0.1723], ["Si", 0.5, 0.8333, 0.1723], ["Si", 0.5, 0.3333, 0.1723], ["Si", 0.6667, 0.6667, 0.1723], ["Si", 0.8333, 0.0, 0.1723], ["Si", 0.6667, 0.1667, 0.1723], ["Si", 0.8333, 0.5, 0.1723], ["Si", 0.0, 0.8333, 0.1723], ["Si", 0.0, 0.3333, 0.1723], ["C", 1.0, 0.5, 0.1865], ["C", 0.1667, 0.8333, 0.1865], ["C", 0.0, 0.0, 0.1865], ["C", 0.1667, 0.3333, 0.1865], ["C", 0.3333, 0.6667, 0.1865], ["C", 0.3333, 0.1667, 0.1865], ["C", 0.5, 0.5, 0.1865], ["C", 0.6667, 0.8333, 0.1865], ["C", 0.5, 1.0, 0.1865], ["C", 0.6667, 0.3333, 0.1865], ["C", 0.8333, 0.6667, 0.1865], ["C", 0.8333, 0.1667, 0.1865], ["Si", 1.0, 0.5, 0.2297], ["Si", 0.1667, 0.8333, 0.2297], ["Si", 0.0, 0.0, 0.2297], ["Si", 0.1667, 0.3333, 0.2297], ["Si", 0.3333, 0.6667, 0.2297], ["Si", 0.3333, 0.1667, 0.2297], ["Si", 0.5, 0.5, 0.2297], ["Si", 0.6667, 0.8333, 0.2297], ["Si", 0.5, 1.0, 0.2297], ["Si", 0.6667, 0.3333, 0.2297], ["Si", 0.8333, 0.6667, 0.2297], ["Si", 0.8333, 0.1667, 0.2297], ["C", 0.1667, 0.6667, 0.2441], ["C", 0.3333, 0.0, 0.2441], ["C", 0.1667, 0.1667, 0.2441], ["C", 0.3333, 0.5, 0.2441], ["C", 0.5, 0.8333, 0.2441], ["C", 0.5, 0.3333, 0.2441], ["C", 0.6667, 0.6667, 0.2441], ["C", 0.8333, 0.0, 0.2441], ["C", 0.6667, 0.1667, 0.2441], ["C", 0.8333, 0.5, 0.2441], ["C", 0.0, 0.8333, 0.2441], ["C", 0.0, 0.3333, 0.2441], ["H", 0.1667, 0.6667, 0.2685], ["H", 0.3333, 0.0, 0.2685], ["H", 0.1667, 0.1667, 0.2685], ["H", 0.3333, 0.5, 0.2685], ["H", 0.5, 0.8333, 0.2685], ["H", 0.5, 0.3333, 0.2685], ["H", 0.6667, 0.6667, 0.2685], ["H", 0.8333, 0.0, 0.2685], ["H", 0.6667, 0.1667, 0.2685], ["H", 0.8333, 0.5, 0.2685], ["H", 0.0, 0.8333, 0.2685], ["H", 0.0, 0.3333, 0.2685], ["O", 0.6138, 0.1282, 0.723], ["O", 0.1993, 0.9781, 0.9031], ["N", 0.312, 0.4868, 0.7155], ["Hf", 0.9975, 0.6773, 0.6951], ["O", 0.5219, 0.0132, 0.8422], ["O", 0.8358, 0.651, 0.6622], ["N", 0.3023, 0.9744, 0.7308], ["N", 0.0092, 0.013, 0.9589], ["N", 0.6712, 0.6652, 0.7131], ["O", 0.6211, 0.4566, 0.7725], ["Hf", 0.7774, 0.6469, 0.751], ["Hf", 0.5904, 0.9528, 0.7523], ["O", 0.0417, 0.092, 0.7131], ["O", 0.3116, 0.1635, 0.6629], ["Hf", 0.6844, 0.6913, 0.8638], ["O", 0.9871, 0.1075, 0.8334], ["Al", 0.9529, 0.1594, 0.7355], ["Hf", 0.9583, 0.4726, 0.7526], ["O", 0.6714, 0.3194, 0.6626], ["O", 0.702, 0.8899, 0.8514], ["O", 0.9388, 0.6218, 0.779], ["O", 0.005, 0.5982, 0.8498], ["Hf", 0.686, 0.1545, 0.8125], ["N", 0.1594, 0.4178, 0.8442], ["Hf", 0.3118, 0.295, 0.6953], ["Hf", 0.526, 0.403, 0.8112], ["N", 0.1945, 0.8791, 0.8391], ["O", 0.8093, 0.7799, 0.9008], ["N", 0.3324, 0.7125, 0.8541], ["Hf", 0.3606, 0.0048, 0.9339], ["O", 0.9951, 0.5109, 0.9616], ["N", 0.5201, 0.6817, 0.8938], ["Hf", 0.0315, 0.302, 0.8072], ["O", 0.1591, 0.5472, 0.8986], ["O", 0.3423, 0.1649, 0.963], ["Hf", 0.6636, 0.4842, 0.6895], ["O", 0.8591, 0.314, 0.7867], ["O", 0.8717, 0.7991, 0.8349], ["N", 0.9618, 0.8149, 0.7216], ["Hf", 0.0395, 0.1989, 0.9371], ["O", 0.1651, 0.3247, 0.663], ["Al", 0.2106, 0.1381, 0.8846], ["O", 0.6663, 0.8251, 0.6636], ["Hf", 0.6415, 0.6772, 0.9343], ["O", 0.3802, 0.2051, 0.7924], ["Hf", 0.9963, 0.8654, 0.9269], ["Hf", 0.3004, 0.626, 0.7463], ["Hf", 0.1262, 0.9947, 0.7432], ["O", 0.1634, 0.8215, 0.664], ["N", 0.3169, 0.6599, 0.6655], ["Hf", 0.4939, 0.6594, 0.6903], ["O", 0.6586, 0.8285, 0.9623], ["N", 0.8575, 0.1827, 0.96], ["Al", 0.6574, 0.156, 0.6822], ["O", 0.5959, 0.486, 0.9036], ["O", 0.4619, 0.5439, 0.8292], ["Hf", 0.718, 0.201, 0.9314], ["O", 0.9538, 0.2509, 0.9005], ["O", 0.004, 0.1467, 0.7736], ["O", 0.726, 0.0106, 0.792], ["N", 0.8362, 0.6725, 0.9558], ["N", 0.5053, 0.1939, 0.9112], ["Hf", 0.8789, 0.9474, 0.8008], ["Hf", 0.8456, 0.8939, 0.6967], ["Hf", 0.4357, 0.336, 0.9329], ["O", 0.0204, 0.695, 0.91], ["O", 0.9996, 0.5097, 0.6626], ["O", 0.0508, 0.9192, 0.7863], ["O", 0.5945, 0.2699, 0.8313], ["O", 0.6865, 0.0443, 0.8989], ["O", 0.1814, 0.3448, 0.9647], ["O", 0.9713, 0.9676, 0.6608], ["Hf", 0.8682, 0.0753, 0.8717], ["O", 0.508, 0.3172, 0.7111], ["Al", 0.8974, 0.5507, 0.935], ["O", 0.8104, 0.1603, 0.6643], ["Hf", 0.6295, 0.3485, 0.8789], ["N", 0.4881, 0.4822, 0.6654], ["O", 0.5221, 0.0211, 0.9619], ["Hf", 0.5183, 0.8665, 0.8758], ["N", 0.4646, 0.8013, 0.7205], ["Hf", 0.3695, 0.0649, 0.8261], ["O", 0.0176, 0.0505, 0.8961], ["O", 0.8529, 0.2415, 0.845], ["Hf", 0.3451, 0.8684, 0.6935], ["Hf", 0.4559, 0.177, 0.7464], ["O", 0.6764, 0.3336, 0.9619], ["O", 0.2817, 0.209, 0.7387], ["Hf", 0.9839, 0.4234, 0.8733], ["Hf", 0.1849, 0.7607, 0.8777], ["O", 0.3372, 0.1904, 0.8547], ["O", 0.7797, 0.9996, 0.7292], ["N", 0.8101, 0.3974, 0.9035], ["N", 0.1376, 0.6303, 0.7211], ["O", 0.4319, 0.7588, 0.7816], ["O", 0.7423, 0.7718, 0.7784], ["N", 0.2664, 0.3102, 0.9059], ["N", 0.4964, 0.0057, 0.6648], ["N", 0.1562, 0.4942, 0.7813], ["Hf", 0.0062, 0.7422, 0.8178], ["Hf", 0.1374, 0.4701, 0.6885], ["O", 0.1787, 0.8612, 0.9609], ["O", 0.6795, 0.5159, 0.8458], ["O", 0.3683, 0.8628, 0.9056], ["O", 0.5276, 0.0803, 0.7801], ["Hf", 0.3213, 0.6094, 0.8159], ["Hf", 0.3059, 0.5054, 0.8815], ["N", 0.5013, 0.5081, 0.961], ["O", 0.9824, 0.3276, 0.7233], ["N", 0.8312, 0.5086, 0.7205]]}, "definitions": "The barrier for holes is the channel's valence edge less the insulator's, and that for electrons is the insulator's conduction edge less the channel's. By our own rule, the glass's valence edge passes over one filled level for every 20 anions, which in oxides usually puts it 0.2 to 0.7 eV under the highest, and with nitrogen can put it further. Its conduction edge passes over up to as many empty levels that are spread over fewer than ten atoms.", "run_times": ["r²SCAN and HSE06 on the channel's crystal (8 atoms): 8 s on 16 vCPUs (Intel Xeon).", "melt, quench and vibrations of the glass with PET-MAD, 6 runs (105 atoms): 884 to 3,028 s each on 4 vCPUs (AMD EPYC, Intel Xeon).", "r²SCAN relaxation of the glass in the DFT code, 6 runs (105 atoms): 165 to 512 s each on 16 vCPUs (AMD EPYC, Intel Xeon).", "levels of the glass in the DFT code, once with HSE06 and twice with dielectric-dependent PBE0, 6 runs (105 atoms): 536 to 952 s each on 16 vCPUs (AMD EPYC, Intel Xeon).", "melt and quench of the insulator on the channel with PET-MAD, 10 runs (278 atoms): 1,070 to 1,965 s each on 16 vCPUs (AMD EPYC, Intel Xeon).", "r²SCAN relaxation of the stack in the DFT code, 10 runs (374 atoms): 221 to 804 s each on 16 vCPUs (AMD EPYC, Intel Xeon)."]}